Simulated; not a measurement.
{"formula": "RbSn2(PO4)3", "space_group": "R-3", "property": "point defect", "of": {"defect": "Sb on Sn's site", "site": ["Sn", "6c", 0, 0, 0.3443]}, "method": {"name": "DD-RSH-CAM supercell at one k-point, with the atoms held where r²SCAN left them after a search in PBEsol, and corrected for its size", "program": "Our DFT code for the hybrid's energies, with VASP 6.6.1 for the search and the defect's orbitals, our DFT code for the band gap and the permittivities, and pydefect 0.10.1 for the correction", "known_error": "Seventeen donors' levels were 0.19 eV from measured ones on average, but the six deeper than 0.1 eV were 0.4 off and the worst 1.7. Those checks against measurement, and any on this hybrid's levels in the notes, took its energies from VASP, and weren't repeated with our DFT code's, which are used here."}, "notes": ["Charges from +1 to −1 were calculated, in a supercell of 108 atoms whose images lie 9.4 Å apart. There, at one mean-value k-point, away from Γ, VASP relaxed twelve defect structures with PBEsol, and then, with r²SCAN, the best at each charge that the defect held. A relaxation stops, often at its first step in the second functional, once it is predicted to gain under 4 meV more in the first or 8 meV in the second, and that gain is counted. One that runs out of steps may have up to 50 meV left. The size correction (after Kumagai and Oba) uses a static permittivity of 6.7. Of two sites it is on the one that is lowest at a charge of +1, by 0.08 eV in PBEsol. Its other charges were started only there, and on another site its levels may differ.", "Only the nearest neighbours are listed, so longer bonds may be left out.", "In our tests on nine oxides of Zn, Cd or main-group metals, DD-RSH-CAM's gap was always wider than the measured one, by 0.7 eV on average. So this gap may be too wide, and levels may lie nearer one edge or both than is given.", "The remaining notes are on the crystal's structure and ground state.", "The gap in r²SCAN is typically 20 to 30% too narrow, by our tests."], "values": {"host_band_gap_eV": 8.32, "stable_charges": [1, -1], "transition_levels": [{"charges": "+1/-1", "above_valence_band_eV": 5.83, "below_conduction_band_eV": 2.49}]}, "structure": {"cell": {"a": 8.332, "c": 24.115}, "sites": [["Rb", "3a", 0, 0, 0], ["Rb", "3b", 0, 0, 0.5], ["Sn", "6c", 0, 0, 0.1493], ["Sn", "6c", 0, 0, 0.3443], ["P", "18f", 0.0017, 0.2894, 0.2505], ["O", "18f", 0.0299, 0.8265, 0.0955], ["O", "18f", 0.0392, 0.2174, 0.1965], ["O", "18f", 0.0743, 0.8557, 0.3964], ["O", "18f", 0.0896, 0.8593, 0.7042]], "relaxed_in": "r²SCAN", "starting_structure": "a measured one from the Crystallography Open Database"}, "ground_state": {"method": "r²SCAN", "program": "our DFT code", "energy_above_hull_meV_per_atom": 0, "magnetic_order": "none"}, "notes_on_the_results": {"notes": ["VASP then ran DD-RSH-CAM on three of the defect's structures and on the perfect cell, with the atoms held. Those are the states that were stable in r²SCAN or might become so, and the hybrid hasn't tested any other charge. The valence-band top is the perfect cell's highest level, moved by r²SCAN's step from its k-point to the true top, and the gap of 8.3 eV is DD-RSH-CAM's by our DFT code. These values leave out spin–orbit coupling, which hardly changes the ground state's gap. DD-RSH-CAM's share of exact exchange falls from 100% at short range to 36% at long range, which is the inverse of the crystal's electronic permittivity, and is half way between at 0.3 Å. Our DFT code then ran each of VASP's DD-RSH-CAM supercells again, with its own PAW files, starting from VASP's spins, and sought no other spin. The hybrid's energies and forces, the potentials for its size corrections and the perfect cell's levels are all our DFT code's. VASP's runs give only the shapes and heights of the defect's orbitals, which decide whether a state counts, and the atoms' shares of the spin.", "As the Fermi level rises through the gap, the defect's charge goes from +1 to −1. (+1/−1) lies 5.83 eV above the valence-band top and 2.49 eV below the conduction-band bottom. It takes more than one electron at once (negative U), and there the charge 0 lies 0.27 eV higher.", "Counting from the valence-band top, the study from r²SCAN's energies, in HSE06's gap of 5.7 eV, has (+1/−1) at 3.88 eV. That puts (+1/−1) 1.82 eV below HSE06's conduction-band bottom. That study's figures are by VASP.", "At a charge of +1, it has 6 O at 1.97 Å, where Sn had 6 O at 2.04 Å. At a charge of −1, it has 6 O at 2.20 to 2.31 Å, where Sn had 6 O at 2.04 Å."]}, "run_times": {"this_property": ["Our DFT code, r²SCAN DFPT permittivity and Born charges with their ground state (36 atoms, 25 k-points, further k-points of its own for the field's response): 18 s on 16 vCPUs (AMD EPYC).", "Our DFT code, RPA@r²SCAN dielectric matrix at one q-point with its ground state (36 atoms, 1 k-point, 2,016 empty bands, 150 eV screening cutoff): 42 s on 16 vCPUs (AMD EPYC).", "Our DFT code, DD-RSH-CAM single point (36 atoms, 16 k-points): 67 s on 16 vCPUs (AMD EPYC).", "Our DFT code, r²SCAN single point (36 atoms, 25 k-points): 11 s on 4 vCPUs (AMD EPYC).", "Our DFT code, HSE06 single point (36 atoms, 16 k-points): 59 s on 16 vCPUs (AMD EPYC).", "Our DFT code, r²SCAN single point with band energies (36 atoms, 50 k-points, bands at 4 k-points): 9 s on 16 vCPUs (AMD EPYC).", "Our DFT code, r²SCAN DFPT Γ-point phonons, permittivity and Born charges with their ground state (36 atoms, 25 k-points, further k-points of its own for the field's response): 83 s on 16 vCPUs (AMD EPYC).", "pydefect, finite-size charge corrections, 15 runs: 2 to 5 s each on 4 vCPUs (AMD EPYC), summing to 51 s.", "Our DFT code, DD-RSH-CAM single point of a supercell, 4 runs (108 atoms, 1 k-point): from 6.3 min to 25 min (spin-polarised) on 4 vCPUs (Intel Xeon), summing to 48 min.", "Its runs, timed or not, include those on the perfect crystal, and the semilocal search for the defect's structures."]}}